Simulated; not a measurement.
{"formula": "Sc2GeAs", "space_group": "Cmcm", "property": "optical response and colour of a metal", "method": {"name": "r²SCAN", "program": "dft", "known_error": "In our tests on 21 metals, its reflectance near 633 nm missed the measured one by 4 percentage points in the median, but by 19 to 28 in copper, TiN and AuAl₂, and in an earlier test by 38 in VN."}, "notes": ["The spectrum is that of independent particles, without local fields or spin–orbit coupling. The free electrons' damping isn't calculated, but taken as 0.1 eV. The transitions between bands are smeared by 0.1 eV, and their lifetimes, which would smooth peaks and dips, are left out.", "A reflectance is a flat surface's at normal incidence, and the colour is that of its mirror reflection in daylight. They and ε are means over polarisations. The film is free-standing and has that mean ε, and the sunlight is AM1.5G. The sphere is far smaller than the wavelength, and a value for a range is a mean over photon energy. The dip is the lowest clear local minimum from 390 to 750 nm, and its place is only rough.", "The lowest plasmon is taken as the first energy at which ε₁ rises through zero with an ε₂ under 2, or under 5 if that zero is sharp. The strongest peak of energy loss can lie far higher. Over 8 eV ε₁ often grazes zero, so the plasmon can be many eV wide, and another zero could have counted. Its energy hasn't been tested against measurement."], "values": {"unscreened_plasma_energy_of_free_electrons_eV": 2.9, "least_unscreened_plasma_energy_over_polarisations_eV": 2.28, "polarisation_of_plasmon_and_onset": "along c", "lowest_plasmon_eV": 16.93, "interband_onset_eV": null, "reflectance_percent": {"450 nm": 43, "550 nm": 45, "633 nm": 40, "650 nm": 40}, "permittivity_at_633_nm": {"ε1": 10, "ε2": 12}, "dip_in_reflectance": {"wavelength_nm": 650, "reflectance_percent": 39}, "interband_ε2": {"0.5 eV": 20, "0.75 eV": 18, "1 eV": 16, "1.25 eV": 15, "1.5 eV": 16, "2 eV": 13, "3 eV": 14, "5 eV": 9.1}, "colour_CIELAB": {"L*": 72, "a*": -3, "b*": 1, "C*": 4}, "sunlight_absorbed_by_an_opaque_piece_percent": 55, "daylight_through_a_10_nm_film_percent": 28, "width_of_hyperbolic_range_eV": 0.0, "absorption_of_a_small_sphere_in_water_um2_per_um3": {"400 to 700 nm": 12, "700 to 1350 nm": 5.7}, "mean_interband_ε2_from_800_to_2500_nm": 16}, "structure": {"cell": {"a": 3.963, "b": 21.095, "c": 3.81}, "sites": [["Sc", "4c", 0, 0.0634, 0.25], ["Sc", "4c", 0, 0.315, 0.25], ["Ge", "4c", 0, 0.4555, 0.25], ["As", "4c", 0, 0.1874, 0.25]], "relaxed_in": "r²SCAN", "starting_structure": "a calculated one from the Alexandria database"}, "ground_state": {"method": "r²SCAN", "program": "dft", "energy_above_hull_meV_per_atom": 12, "magnetic_order": "none"}, "notes_on_the_results": {"notes": ["The free electrons' plasma energy is 2.90 eV (2.3 along a, 2.4 along b and 3.8 along c). The plasmon is given for light polarised along c, where the crystal conducts best. That polarisation's ε₁ first rises through zero at 0.83 eV, but with an ε₂ of 14 that is too damped to count as a plasmon. The lowest zero that is sharp, or has little loss, is the plasmon at 16.93 eV.", "Up to 8 eV, the mean ε₂ of the transitions between bands has a local peak of 16 at 2.4 eV. For light polarised along c, the ε₂ of the transitions between bands is already over 1 at 0.3 eV, the lowest energy that is looked at, so no onset is given. A clear window, in which it stays under 1 just above the plasmon, is looked for only where the plasmon lies under 5 eV.", "At 633 nm, depending on the polarisation, it reflects 42% along a, 40% along b and 39% along c, a contrast of 3 points.", "Between 0.5 and 5 eV, a small sphere of it in water absorbs with its most prominent peak at 1.84 eV, where its cross-section for each volume is 8.9 μm² per μm³ and ε is 3.2 + 14i for the polarisation that absorbs most. By 5 eV that cross-section has risen further, to 53. The sphere's plasmon needs ε₁ near −3.5 and a small ε₂.", "From 4.12 eV to 4.67 eV, ε₁ is negative for one polarisation and positive for another, and that is the widest of several such stretches. But to count as hyperbolic it has to be larger in size than ε₂ in both, and no such range is 0.05 eV wide. Within that stretch it comes nearest at 4.43 eV, where ε is 0.25 + 11i along a, 1.3 + 9.7i along b and −1.4 + 11i along c."]}, "run_times": {"this_property": ["r²SCAN single point with independent-particle optics (8 atoms, 384 k-points, 67 empty bands, k·p interpolation between the k-points): 32 min on 4 vCPUs (AMD EPYC)."]}}